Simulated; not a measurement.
{"formula": "K2AsHF6", "space_group": "P1", "property": "Bader charges", "method": {"name": "r²SCAN, with Bader's analysis of the density", "program": "our DFT code", "known_error": "In our tests on over 100 crystals, our DFT code's and VASP's mean charges of an element differed by 0.01 e in the median, and by about 0.3 e at most, in perchlorates, where our DFT code's match a calculation with all the electrons."}, "notes": ["Sites are numbered by element in the order of the structure's list, and are given only where an element's atoms differ by 0.05 e or more.", "A Bader charge is not an oxidation state: in a salt it's usually smaller, and in an alloy it also counts how the atoms share the space.", "Our own script averages the atoms' charges, and gives any maximum of the density on a bond between two like atoms of a non-metal or metalloid to those atoms.", "The remaining notes are on the crystal's structure and ground state.", "The gap of a halide in r²SCAN is typically 25 to 35% too narrow, by our tests."], "caution": "The crystal's structure or ground state is in some doubt; see the notes after the results.", "structure": {"cell": {"a": 4.95, "b": 6.717, "c": 6.278, "alpha": 66.17, "beta": 66.6, "gamma": 71.34}, "sites": [["K", "1a", 0, 0, 0], ["K", "1a", 0.4536, 0.539, 0.6371], ["As", "1a", 0.2083, 0.2772, 0.3109], ["H", "1a", 0.5748, 0.6553, 0.092], ["F", "1a", 0.0563, 0.3619, 0.6126], ["F", "1a", 0.1641, 0.9981, 0.5073], ["F", "1a", 0.4133, 0.1639, 0.0372], ["F", "1a", 0.3979, 0.6286, 1.0179], ["F", "1a", 0.5659, 0.2257, 0.3426], ["F", "1a", 0.7168, 0.6796, 0.1651]], "relaxed_in": "r²SCAN", "starting_structure": "a calculated one from the Alexandria database"}, "values": {"mean_charges_e": {"K": 0.91, "As": 2.06, "H": 0.74, "F": -0.77}, "charges_of_unlike_sites_e": {"F1": -0.78, "F2": -0.73, "F3": -0.77, "F4": -0.81, "F5": -0.72, "F6": -0.81}, "mean_basin_volumes_Å3": {"K": 20.1, "As": 13.9, "H": 0.9, "F": 16.9}}, "ground_state": {"method": "r²SCAN", "program": "our DFT code", "energy_above_hull_meV_per_atom": 29, "magnetic_order": "none"}, "notes_on_the_results": {"notes": ["The basins leave out 9% of the cell, where the density is under 0.001 electrons per bohr³.", "The remaining notes are on the crystal's structure and ground state.", "The crystal's relaxation moved far from the starting structure.", "Started from a learned potential's guess instead, DFT relaxes the crystal into another form, with space group P1 and 16.17 Å³ per atom, which is 6 meV per atom lower, and which the energy above the hull doesn't count."]}, "run_times": {"this_property": ["Our DFT code, r²SCAN single point with Bader charges (10 atoms, 252 k-points): 18 s on 16 vCPUs (Intel Xeon)."]}}